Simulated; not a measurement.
{"formula": "La11Mg9Co4", "space_group": "Cmmm", "property": "orbital make-up of the electronic states", "method": {"name": "r²SCAN, with Löwdin's projections of the states", "program": "our DFT code", "known_error": "In our tests on 61 crystals, our DFT code and VASP agreed within 0.05 eV on a centre and 1 point on a share nine times in ten, but another choice of orbitals often changes a share by 10 to 60% of itself, and typically moves a centre by 0.1 eV, or by 0.3 for an early metal's d and 0.7 for a metal's p."}, "notes": ["Our DFT code projects the states on free atoms' orbitals, made orthogonal by Löwdin's method, and our own script averages over energy, so counts and shares are approximate.", "A shell's centre is the mean energy of the middle 80% of its filled states, over all its element's atoms, and its marks are the means around their 10% and 90% points. Its count includes its share of the bonds, so a formally empty shell has one too.", "Energies are from the Fermi level, and states are counted down to −12 eV, or −17 for La 5d. A shell may have gaps between its marks, so its centre is a mean and needn't be a level. Weight in a distant band can pull a mark far out, and the centre too.", "Densities of states are of both spins, and are converged to about 5%, except beside narrow peaks and in dips. Those at the Fermi level are averaged over about 0.1 eV, so beside a steep edge they take in its tail.", "The rest of the states lies in shells that aren't named, such as most elements' outer s, or in no orbital, as between the atoms. Most metals' empty p shells aren't projected on, so their neighbours' counts and shares take in part of that weight.", "The d shell of La is wide enough to take in part of the neighbours' states, so its weight in the filled states and at the Fermi level can be too high.", "The f shell of La is empty in the free atom, so its count is mixed in from other states, and its weight in the filled states and at the Fermi level depends much on the projection.", "The remaining notes are on the crystal's structure and ground state.", "r²SCAN puts the magnetic metals Cr, Fe and Co too low in energy beside many of their compounds, so one that has been made can seem unstable, most of all where that element is among its competing phases.", "r²SCAN can give a metal moments that are too large, or that the real one lacks, and can choose the wrong order."], "caution": "The crystal's structure or ground state is in some doubt; see the notes after the results.", "values": {"filled_shells": {"La 5d": {"electrons_per_atom": 2.7, "centre_eV": -1.37, "lower_mark_eV": -3.0, "upper_mark_eV": -0.3}, "La 4f": {"electrons_per_atom": 0.1, "centre_eV": -0.96, "lower_mark_eV": -2.4, "upper_mark_eV": -0.2}, "Co 3d": {"electrons_per_atom": 7.8, "centre_eV": -2.03, "lower_mark_eV": -3.1, "upper_mark_eV": -1.0}}, "states_at_the_fermi_level_per_eV_per_atom": 0.71, "mean_states_per_eV_per_atom_in_ranges_from_the_fermi_level": {"−1.5 to 0 eV": 1.0, "−0.3 to 0 eV": 0.76, "0 to 0.3 eV": 0.79, "0 to 1.5 eV": 0.99}, "shares_at_the_fermi_level_percent": {"La 5d": 67, "Co 3d": 5, "La 4f": 5, "the rest": 22}, "states_at_the_fermi_level_per_eV_per_atom_of_its_element": {"La 5d": 1.04, "La 4f": 0.084, "Co 3d": 0.23}}, "structure": {"cell": {"a": 15.296, "b": 23.089, "c": 3.857}, "sites": [["La", "2a", 0, 0, 0], ["La", "4g", 0.3045, 0, 0], ["La", "4i", 0, 0.1533, 0], ["La", "4i", 0, 0.3645, 0], ["La", "8p", 0.2401, 0.3369, 0], ["Mg", "2c", 0.5, 0, 0.5], ["Mg", "8q", 0.1071, 0.2527, 0.5], ["Mg", "8q", 0.1464, 0.0714, 0.5], ["Co", "8q", 0.1357, 0.4084, 0.5]], "relaxed_in": "r²SCAN", "starting_structure": "a calculated one from the Alexandria database"}, "ground_state": {"method": "r²SCAN", "program": "our DFT code", "energy_above_hull_meV_per_atom": 59, "magnetic_order": "ferromagnetic", "kind_of_order_is_decided_in_this_method": false}, "notes_on_the_results": {"notes": ["Within 1.5 eV of the Fermi level the density of states, per eV and atom and averaged over about 0.1 eV, is highest (1.49) at the upper end of that range. Within 1.5 eV of the Fermi level it is lowest (0.71) at the Fermi level.", "The remaining notes are on the crystal's structure and ground state.", "The magnetic order is undecided, since the lowest states are too close to rank with confidence."]}, "run_times": {"this_property": ["Our DFT code, r²SCAN single point with density of states, 2 runs (24 atoms, 612-point k-mesh for the density of states, spin-polarised): 25 min (350 k-points) and 31 min (81 k-points) on 16 vCPUs (Intel Xeon)."]}}